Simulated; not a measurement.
{"subject": "Diffusion of one Pb adatom on bare NiAl(110)", "series": ["Adatoms on bare NiAl(110), in which the adatom changes", "Pb adatoms on bare faces of compounds and semiconductors, in which the substrate changes"], "substrate": "The cell has Al₃₂Ni₃₂ and one adatom, in 11.43 × 9.90 Å at 125°, and is 21.6 Å high. The slab was cut from the bulk crystal, with 4 atomic layers. The lowest 2 are held at the bulk's places. Its lattice constants are r²SCAN+rVV10's. The clean slab was relaxed in each semilocal method, also from one random shake, which found nothing lower by over 0.02 eV.", "method": {"r²SCAN+rVV10": "Plane-wave PAW in the DFT code, with a cutoff of 510 eV (the middle of a smooth one), 3 × 3 k-points centred on Γ, Gaussian smearing of 0.15 eV extrapolated to zero, and a dipole correction. Sites and saddles were run without spin, unless a test of each found a lower magnetic state. Each site and saddle is converged to 0.03 eV/Å on DFT's own forces, and each saddle's DFT curvature along its path is negative or nearly zero, unless a doubt says otherwise. Forces had an SCF tolerance of 1e-6 eV an atom, which is looser than the default. Each energy had the default, and the program's search for lower electronic states.", "rev-vdW-DF2": "Converged in the same way in the same cell, with a cutoff of 420 eV. Its points began at r²SCAN+rVV10's, and it had no search of its own for other sites or paths.", "RPBE": "Converged in the same way in the same cell, with a cutoff of 420 eV. Its points began at r²SCAN+rVV10's, and it had no search of its own for other sites or paths.", "search": "The learned potential PET-OMat-S v1.0.0 and then PET-MAD-S v1.6.0, corrected to this case's 13 r²SCAN+rVV10 points, proposed the structures. From 5 unlike places it found 1 site and traced 2 paths between sites. Exchange with the surface's atoms isn't covered. Every energy here is DFT's, but which sites a saddle joins, and the stability of each point in other directions, rest on that corrected potential.", "left_out": "The energies have no zero-point or thermal part, and no spin–orbit coupling. The cell is neutral, and the surface has no defects but those named."}, "known_errors": ["Against 87 measured barriers on flat faces, mostly of metals, r²SCAN+rVV10's median error is 26% (0.08 eV), more often too high than too low, which misses our mark of 20%. Between cases that share an adatom or a substrate and differ by over 0.1 eV, it has the right order in 169 of 186 pairs, with a mean error of 47% of the mean difference. The measurements have errors too, and those of different laboratories sometimes differ severalfold. Only 9 of them aren't on metals (Ge(001), Si(001), TiO2(110), graphene), and there the median error is 31% (0.09 eV), or 26% in PBEsol.", "Against 26 measured adsorption energies of metal atoms, nearly all on metals, r²SCAN+rVV10's median error is 26% (0.53 eV; always guessing the measured median gives 15%), and it binds too strongly in 21. That misses our mark of 10%.", "A harder search from other starts, begun on another potential, was made for 19 random cases of this sort (4 slower ones, on the less symmetric faces above all, had not ended, and may do worse). It changed 1 of 18 barriers by over 0.03 eV (+0.12 eV), and 3 more had a value in only one of the searches. Rearranged structures are only met by chance, and it met one over 0.1 eV below the usual search's lowest in 4 of those cases. In one its lowest site was 0.1 eV (3%) lower.", "Thicker or wider slabs of this sort weren't tried with an adatom."], "meanings": "An adsorption energy is from the clean slab and the free atom, and is negative where the atom binds. A barrier for hopping is the highest saddle on the lowest route that was found from the adatom's lowest site to a copy of it, less that site's energy. A structure counts as rearranged, and not as a site, if an atom of the slab has left its place, or if the adatom lies over 2 Å below where it would touch the slab from above (by covalent radii).", "energies_eV": {"barrier for hopping, in the easiest direction": {"r²SCAN+rVV10": 0.223, "rev-vdW-DF2": 0.191, "RPBE": 0.171}, "barrier for hopping, in any other direction": {"r²SCAN+rVV10": 0.483, "rev-vdW-DF2": 0.433, "RPBE": 0.384}, "adsorption energy": {"r²SCAN+rVV10": -3.614, "rev-vdW-DF2": -3.508, "RPBE": -2.931}}, "agreement_between_methods": ["The barrier for hopping spans 0.052 eV among these 3 methods, or 27% of their mean size.", "The adsorption energy spans 0.683 eV among these 3 methods, or 20% of their mean size.", "They agree on the sign of each energy that more than one of them gives."], "rates_per_second": {"about": "At 25, 100, 250 and 400 °C, for crossing one copy of that saddle from the site that its barrier counts from, by transition-state theory with no tunnelling or recrossing. Every method takes r²SCAN+rVV10's prefactors, which treat the adatom alone, on a held slab, as a quantum harmonic oscillator. The prefactors haven't been checked against measurements, and an error of 0.1 eV in a barrier changes a rate 49-fold at 25 °C and 5.6-fold at 400 °C.", "hopping, in the easiest direction": {"prefactor": "2.5e12, 2.5e12, 2.5e12, 2.5e12 (from vibrations of 1.1, 1.3 and 3.1 THz at the site, and 0.5 and 3.4 THz across the saddle)", "note": "The barrier is under 3 kT from 400 °C in RPBE. The motion is then no longer by separate hops, and the rate is only a scale.", "r²SCAN+rVV10": "4.2e8, 2.4e9, 1.8e10, 5.3e10", "rev-vdW-DF2": "1.5e9, 6.5e9, 3.6e10, 9.2e10", "RPBE": "3.2e9, 1.2e10, 5.6e10, 1.3e11", "fastest_over_slowest": "7.6, 5, 3.2, 2.5"}, "hopping, in any other direction": {"prefactor": "9.2e11, 9.2e11, 9.2e11, 9.2e11 (from vibrations of 1.1, 1.3 and 3.1 THz at the site, and 1.5 and 2.9 THz across the saddle)", "r²SCAN+rVV10": "6.3e3, 2.8e5, 2.1e7, 2.2e8", "rev-vdW-DF2": "4.4e4, 1.3e6, 6.2e7, 5.3e8", "RPBE": "3.0e5, 6.0e6, 1.8e8, 1.2e9", "fastest_over_slowest": "47, 22, 9, 5.5"}}, "routes_in_r²SCAN+rVV10": {"barrier for hopping, in the easiest direction": "The route runs along [001]. On the corrected potential the route has 1 move, of 2.9 Å, and advances by (2.9, 0.0) Å.", "barrier for hopping, in any other direction": "The route runs across [001]. On the corrected potential the route has 1 move, of 4.0 Å, and advances by (0.0, -4.0) Å."}, "sites_and_saddles_in_r²SCAN+rVV10": {"lowest site": {"nearest_neighbours_A": "2 Ni at 2.68, 1 Al at 3.02, 1 Al at 3.03", "height_over_the_clean_slab's_outermost_atom_A": 2.15, "most_displaced_atom_of_the_slab": "Al, by 0.08 Å", "adatom's_Bader_charge_e": 0.25, "adatom's_Hirshfeld_moment_muB": 0.0, "change_in_the_work_function_eV": -0.38, "atoms_around_the_adatom_A": "Pb 0.00 0.00 0.00; Ni 1.42 0.00 -2.27; Ni -1.42 0.00 -2.27; Al 0.00 -2.09 -2.19; Al 0.00 2.09 -2.19; Al 2.84 -2.02 -2.14; Al 2.84 2.02 -2.14; Al -2.84 -2.02 -2.14; Al -2.84 2.02 -2.14"}, "saddle of the hop in the easiest direction": {"energy_over_the_lowest_site_eV": 0.223, "nearest_neighbours_A": "1 Ni at 2.47", "height_over_the_clean_slab's_outermost_atom_A": 2.23, "most_displaced_atom_of_the_slab": "Ni, by 0.06 Å", "adatom's_Bader_charge_e": 0.34, "adatom's_Hirshfeld_moment_muB": 0.0, "change_in_the_work_function_eV": -0.5, "adatom's_rough_share_of_the_motion_along_the_path": 0.96, "atoms_around_the_adatom_A": "Pb 0.00 0.00 0.00; Ni 0.00 0.07 -2.47; Al 1.41 -2.00 -2.24; Al -1.42 -2.00 -2.24; Al 1.41 2.11 -2.24; Al -1.42 2.11 -2.24; Ni 2.81 0.06 -2.39; Ni -2.81 0.06 -2.39"}, "saddle of the hop in another direction": {"energy_over_the_lowest_site_eV": 0.483, "nearest_neighbours_A": "1 Al at 2.78, 1 Al at 2.79, 1 Ni at 3.05, 1 Ni at 3.06", "height_over_the_clean_slab's_outermost_atom_A": 2.21, "most_displaced_atom_of_the_slab": "Al, by 0.16 Å", "adatom's_Bader_charge_e": 0.07, "adatom's_Hirshfeld_moment_muB": 0.0, "change_in_the_work_function_eV": -0.46, "adatom's_rough_share_of_the_motion_along_the_path": 0.98, "atoms_around_the_adatom_A": "Pb 0.00 0.00 0.00; Al -1.52 0.00 -2.33; Al 1.53 0.00 -2.33; Ni 0.00 1.97 -2.33; Ni 0.00 -1.98 -2.33; Ni -2.89 2.03 -2.39; Ni 2.90 2.03 -2.39; Ni -2.89 -2.04 -2.39; Ni 2.90 -2.04 -2.39"}}, "clean_surface": {"work_function_eV": {"r²SCAN+rVV10": 4.87, "rev-vdW-DF2": 4.87, "RPBE": 4.61}, "top_layer's_d_band_centre_from_the_Fermi_level_eV": {"r²SCAN+rVV10": {"Ni": -1.64}}}, "free_atom": {"moment_muB": {"r²SCAN+rVV10": 2.0, "rev-vdW-DF2": 2.0, "RPBE": 2.0}, "has_fractional_occupations_in": ["rev-vdW-DF2"]}, "run_times": ["r²SCAN+rVV10 relaxation of a clean slab (64 atoms): 407 s on 16 vCPUs (AMD EPYC).", "search for sites and paths on the learned potential PET-OMat-S v1.0.0 (65 atoms): 50 s on 8 vCPUs (Intel Xeon).", "r²SCAN+rVV10 single points that steer the search in the DFT code, 2 runs (65 atoms): 16 to 30 s each on one H100.", "search for sites and paths on the learned potential PET-MAD-S v1.6.0, corrected to the DFT points so far, 2 runs (65 atoms): 144 to 178 s each on 8 vCPUs (Intel Xeon).", "r²SCAN+rVV10 points that settle a minimum, and its search for lower states, in the DFT code (65 atoms): 37 s on one H100.", "r²SCAN+rVV10 points that settle a saddle, and its search for lower states, in the DFT code, 2 runs (65 atoms): 47 to 49 s each on one H100.", "r²SCAN+rVV10 single point of a clean slab, with the search for lower states, in the DFT code (64 atoms): 502 s on 16 vCPUs (AMD EPYC).", "r²SCAN+rVV10 states of a free atom in the DFT code (1 atoms): 174 s on 8 vCPUs (AMD EPYC).", "r²SCAN+rVV10 single points for the adatom's vibrations in the DFT code, 3 runs (65 atoms): 18 to 30 s each on one H100.", "rev-vdW-DF2 relaxation of a clean slab, 2 runs (64 atoms): 36 to 160 s each on 16 vCPUs (AMD EPYC).", "rev-vdW-DF2 single point of a clean slab, with the search for lower states, in the DFT code (64 atoms): 246 s on 16 vCPUs (Intel Xeon).", "rev-vdW-DF2 states of a free atom in the DFT code (1 atoms): 44 s on 8 vCPUs (AMD EPYC).", "rev-vdW-DF2 points that settle a minimum, and its search for lower states, in the DFT code (65 atoms): 26 s on one H100.", "rev-vdW-DF2 points that settle a saddle, and its search for lower states, in the DFT code, 2 runs (65 atoms): 27 to 34 s each on one H100.", "RPBE relaxation of a clean slab, 2 runs (64 atoms): 27 to 177 s each on 16 vCPUs (AMD EPYC).", "RPBE single point of a clean slab, with the search for lower states, in the DFT code (64 atoms): 148 s on 16 vCPUs (AMD EPYC).", "RPBE states of a free atom in the DFT code (1 atoms): 34 s on 8 vCPUs (AMD EPYC).", "RPBE points that settle a minimum, and its search for lower states, in the DFT code (65 atoms): 24 s on one H100.", "RPBE points that settle a saddle, and its search for lower states, in the DFT code, 2 runs (65 atoms): 34 to 47 s each on one H100."]}